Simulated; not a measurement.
{"formula": "Nb5IrPt4", "space_group": "P4/mmm", "property": "plasma frequency and Fermi velocity", "method": {"name": "r²SCAN", "program": "The DFT code and BoltzTraP2 26.3.1", "known_error": "In our tests on 28 metals, its plasma frequencies missed the measured ones by 13% in the median and were mostly too high, most of all in the magnets Fe and FeSn, at 1.7 and 2.6 times the measured."}, "notes": ["BoltzTraP2 interpolated the bands from 884 irreducible k-points. The sums over the Fermi surface are at 300 K, without spin–orbit coupling. The plasma frequency is Drude's, unscreened. All electrons are taken to have one mean free path λ, which isn't calculated. Correlations that make electrons heavier are left out."], "structure": {"cell": {"a": 2.814, "c": 20.329}, "sites": [["Nb", "1a", 0, 0, 0], ["Nb", "2g", 0, 0, 0.2017], ["Nb", "2g", 0, 0, 0.4044], ["Ir", "1d", 0.5, 0.5, 0.5], ["Pt", "2h", 0.5, 0.5, 0.1007], ["Pt", "2h", 0.5, 0.5, 0.3015]], "relaxed_in": "r²SCAN", "starting_structure": "a calculated one from the Alexandria database"}, "values": {"plasma_frequency_eV": 6.1, "rms_fermi_velocity_1e5_m_per_s": 6.3, "resistivity_times_mean_free_path_1e-16_ohm_m2": 8.77, "lowest_plasma_frequency_eV": 4.68, "highest_plasma_frequency_eV": 6.7, "resistivity_times_mean_free_path_along_best_axis_1e-16_ohm_m2": 7.29, "resistivity_times_mean_free_path_along_worst_axis_1e-16_ohm_m2": 14.7}, "ground_state": {"method": "r²SCAN", "program": "dft", "energy_above_hull_meV_per_atom": 0, "magnetic_order": "none"}, "notes_on_the_results": {"notes": ["The plasma frequency is 6.70 eV in the ab plane and 4.68 along c, with a root mean square of 6.10. On their own k-mesh, these sums have 0.58 states per eV and atom at the Fermi level.", "The resistivity times λ is 7.29 × 10⁻¹⁶ Ω m² in the ab plane and 14.7 along c, with a harmonic mean of 8.77."]}, "run_times": {"this_property": ["r²SCAN single point with band energies (10 atoms, 288 k-points, bands at 70 k-points): 22 s on 4 vCPUs (AMD EPYC).", "r²SCAN single point with band energies, 6 runs (10 atoms, 288 k-points): from 8 s (bands at 155 k-points) to 21 s (bands at 884 k-points) on 16 vCPUs (AMD EPYC), summing to 1.7 min.", "BoltzTraP2, band interpolation and Boltzmann transport, 4 runs (10 atoms, 15 bands): from 10 s (70 irreducible k-points) to 15 s (884 irreducible k-points) on 4 vCPUs (AMD EPYC), summing to 48 s.", "Together these used 32 vCPU-minutes."]}}